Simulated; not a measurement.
{"formula": "Ta3Fe8In", "space_group": "P3m1", "property": "magnetic ground state among collinear orders", "method": {"name": "r²SCAN", "program": "dft", "known_error": "On metals of V to Ni other than oxides and halides in our tests, it told rightly whether a magnet has a net moment or is an antiferromagnet in 82 of 96, made strong magnets' net moments 14% too large on average, and gave moments to 13 of 22 that have no magnetic order. Its competing phases and elements may have used any of our builds. Put on one zero, their energies agreed within 0.13 meV per atom in nine of ten, but about one magnetic run in fifty ended in another state."}, "notes": ["The moments are spins alone, and a site's is that within a sphere whose radius is about 0.4 of its atom's shortest bond.", "A label such as Ta1 counts that element's sites, in the structure's order.", "The values with spin–orbit coupling rest on a further run, with no atom moved and the spins started along c. All the others leave it out.", "The polarisation is averaged over about 0.1 eV.", "Moments that are too large can reverse the polarisation's sign, as they do in iron.", "r²SCAN puts the magnetic metals Cr, Fe and Co too low in energy beside many of their compounds, so one that has been made can seem unstable, most of all where that element is among its competing phases.", "In our tests r²SCAN made most magnetic metals' net moments too large, a few by over half. A weak moment can be several times too large, and even a large one may not be real."], "caution": "Some of these results are doubtful; see the notes after them.", "values": {"magnetic_order": "ferrimagnetic", "kind_of_order_is_decided_in_this_method": true, "net_moment_μB_per_formula_unit": 16.16, "magnetisation_T": 1.15, "site_moments_μB": {"Ta1": -0.68, "Ta2": -0.4, "Ta3": -0.53, "Fe1": 2.47, "Fe2": 2.53, "Fe3": 2.38, "Fe4": 2.44, "In": -0.06}, "spin_polarisation_at_fermi_level_percent": 2, "with_spin_orbit": {"sizes_of_spin_moments_μB": {"Ta": {"from": 0.39, "to": 0.66}, "Fe": {"from": 2.38, "to": 2.53}}, "net_spin_moment_μB_per_formula_unit": 16.21}, "without_it_on_the_same_k_points": {"sizes_of_spin_moments_μB": {"Ta": {"from": 0.4, "to": 0.67}, "Fe": {"from": 2.39, "to": 2.53}}, "net_spin_moment_μB_per_formula_unit": 16.2}, "list_of_orders": [{"order": "parallel spins on Fe1, Fe2, Fe3 and Fe4 with Ta1 and Ta3 opposed", "energy_meV_per_magnetic_atom": 0}, {"order": "spins opposed in all of the Fe1–Fe3 pairs at 2.42 Å, none of the Fe1–Fe4 pairs at 2.42 Å, none of the Fe2–Fe3 pairs at 2.47 Å and none of the Fe2–Fe4 pairs at 2.47 Å", "energy_meV_per_magnetic_atom": 16.4}, {"order": "spins opposed in none of the Fe1–Fe3 pairs at 2.42 Å, none of the Fe1–Fe4 pairs at 2.42 Å, none of the Fe2–Fe3 pairs at 2.47 Å and all of the Fe2–Fe4 pairs at 2.47 Å", "energy_meV_per_magnetic_atom": 41}]}, "structure": {"cell": {"a": 4.878, "c": 7.935}, "sites": [["Ta", "1a", 0, 0, 0], ["Ta", "1a", 0, 0, 0.3765], ["Ta", "1b", "1/3", "2/3", 0.4952], ["Fe", "1c", "2/3", "1/3", 0.4353], ["Fe", "1c", "2/3", "1/3", 0.9362], ["Fe", "3d", 0.4976, 0.5024, 0.1898], ["Fe", "3d", 0.8351, 0.1649, 0.6821], ["In", "1b", "1/3", "2/3", 0.8745]], "relaxed_in": "r²SCAN", "starting_structure": "a calculated one, made by putting other elements into a structure from the Materials Project or the Crystallography Open Database and relaxing it with the learned potential PET-OMat"}, "ground_state": {"method": "r²SCAN", "program": "dft", "energy_above_hull_meV_per_atom": 23}, "notes_on_the_results": {"notes": ["By their coarse meshes of k-points, the list's energies can be several meV off.", "This is the lowest state found from 26 collinear starts. The list's distances and energies, per Fe, are from rougher runs with fewer k-points, on the structure relaxed from parallel spins. With the two compared states relaxed and with the full k-points, the best other state whose large spins aren't parallel lies 13.9 meV per Fe higher. The list leaves out further states, from +45 up."]}}